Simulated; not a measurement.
{"formula": "MgCrO3", "space_group": "P-1", "property": "effective masses", "method": {"name": "r²SCAN+U without spin–orbit coupling or phonons, as the bare bands' conductivity masses, averaged over each edge's carriers at 300 K", "program": "The DFT code and BoltzTraP2 26.3.1"}, "notes": ["A carrier's mass is the harmonic mean over directions.", "The distance to the next band is the least at one k-point, among the states within 0.1 eV of the edge.", "A density-of-states mass is that of one band with both spins which would hold as many carriers.", "The moments are held in their order, which a real crystal may have lost at 300 K. Another order, even of nearly the same energy, can halve or double a heavy mass.", "These masses can depend strongly on the U, and with the same U two codes differed by a quarter in one of our tests. Real carriers in such a crystal may hop as small polarons, which are left out.", "Coordinates of k are in the reciprocal axes of the conventional cell.", "The remaining notes are on the crystal's structure and ground state.", "r²SCAN+U can choose the wrong magnetic order, or give one to a crystal that really has none.", "With a U, an order of the d orbitals can distort a crystal far more than it really does."], "caution": "Some of these results are doubtful; see the notes after them.", "values": {"electron_mass_mₑ": 4.3, "electron_masses_by_direction_mₑ": {"at 4° from [1−1−1]": 2.0, "at 23° from [110]": 8.3, "at 19° from [101]": 13}, "electron_density_of_states_mass_mₑ": 3.5, "effective_density_of_conduction_states_at_300_K_per_cm3": 1.6e+20, "conduction_bottom_at": "zone-boundary point k = (0.5, −0.5, 0)", "distance_to_the_next_conduction_band_of_its_spin_eV": 0.16, "distance_to_the_conduction_bottom_of_the_other_spin_eV": 1.56, "hole_mass_mₑ": 3.4, "hole_masses_by_direction_mₑ": {"at 18° from the normal to the ac plane": 2.0, "at 22° from the normal to the bc plane": 3.6, "at 13° from c": 8.3}, "hole_density_of_states_mass_mₑ": 3.4, "effective_density_of_valence_states_at_300_K_per_cm3": 1.6e+20, "valence_top_at": "near k = (0.42, −0.45, 0.23)", "distance_to_the_next_valence_band_of_its_spin_eV": 0.19, "distance_to_the_valence_top_of_the_other_spin_eV": 1.24}, "structure": {"cell": {"a": 4.911, "b": 4.977, "c": 5.337, "alpha": 92.37, "beta": 115.64, "gamma": 118.55}, "sites": [["Mg", "2i", 0.2089, 0.3492, 0.0739], ["Cr", "2i", 0.1962, 0.836, 0.5403], ["O", "2i", 0.0171, 0.9573, 0.7344], ["O", "2i", 0.2886, 0.5684, 0.7279], ["O", "2i", 0.3152, 0.7783, 0.2581]], "relaxed_in": "r²SCAN+U (U = 1 eV on Cr)", "starting_structure": "a calculated one from the Alexandria database"}, "ground_state": {"method": "r²SCAN+U", "program": "dft", "energy_above_hull_meV_per_atom": 68, "magnetic_order": "ferromagnetic", "kind_of_order_is_decided_in_this_method": false}, "notes_on_the_results": {"notes": ["The gap of these bands, 0.69 eV, is well under HSE06's, 2.30, but HSE06 can overstate the gaps of such compounds, so either may be the nearer.", "The remaining notes are on the crystal's structure and ground state.", "The crystal's relaxation began in space group R-3 with 10 atoms in the primitive cell, and didn't keep that symmetry.", "Learned potentials relaxed some other structures of this formula and put them higher, and DFT didn't calculate them, so one may still be lower.", "The magnetic order is undecided, since the lowest states are too close to rank with confidence.", "In our tests on oxides of tetravalent or pentavalent Cr, so narrow a gap in r²SCAN with a U was typically a quarter of HSE06's. So it may be several times too narrow, though the only one that we could set against measurement was too wide."], "on_the_method": {"known_error": "We have no test on magnets or on bands as narrow as its electrons' and holes', whose masses depend strongly on the functional and the U, and whose real carriers often hop as small polarons."}}, "run_times": {"this_property": ["r²SCAN+U single point with band energies, 6 runs (10 atoms, 448 k-points, spin-polarised): from 15 s (bands at 1 k-point) to 21 s (bands at 320 k-points) on 16 vCPUs (AMD EPYC), summing to 1.8 min.", "BoltzTraP2, band interpolation and Boltzmann transport (10 atoms, 4 bands, 775 irreducible k-points): 27 s on 4 vCPUs (AMD EPYC).", "Together these used 31 vCPU-minutes."]}}